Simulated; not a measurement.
{"formula": "BaZnSiO4", "space_group": "P6_3", "property": "spin–orbit splittings at the band edges", "method": {"name": "r²SCAN with spin–orbit coupling", "program": "dft", "known_error": "In our tests on 11 semiconductors with no atom heavier than tellurium, r²SCAN's split-off energies were typically 5% under the measured ones (in Carrier and Wei, arXiv:cond-mat/0403409), while its gaps are usually too narrow, and its spin splittings have had only one test against measurement (Sakano et al., arXiv:1205.3005)."}, "notes": ["The bands, and so the gap, were made self-consistent with spin–orbit coupling, with no atom moved.", "Coordinates of k are in the reciprocal axes of the conventional cell.", "The remaining notes are on the crystal's structure and ground state.", "The gap in r²SCAN is typically 20 to 30% too narrow, by our tests."], "structure": {"cell": {"a": 9.097, "c": 8.727}, "sites": [["Ba", "2a", 0, 0, 0], ["Ba", "2b", "1/3", "2/3", 0.0291], ["Ba", "2b", "1/3", "2/3", 0.5301], ["Zn", "6c", 0.0107, 0.3299, 0.2171], ["Si", "6c", 0.0119, 0.3399, 0.8185], ["O", "6c", 0.0657, 0.3486, 0.9979], ["O", "6c", 0.0882, 0.2344, 0.7297], ["O", "6c", 0.0957, 0.5349, 0.757], ["O", "6c", 0.1945, 0.7616, 0.3009]], "relaxed_in": "r²SCAN", "starting_structure": "a calculated one from the Materials Project"}, "values": {"r²SCAN_gap_without_the_coupling_eV": 4.29, "r²SCAN_gap_with_the_coupling_eV": 4.28, "valence_top_at": "near k = (0, 0, 0.21)", "conduction_bottom_at": "Γ", "valence_spin_splitting_meV": 15, "conduction_spin_splitting_meV": 0, "conduction_spin_splitting_coefficient_α_eV_Å": "under 0.05"}, "ground_state": {"method": "r²SCAN", "program": "dft", "energy_above_hull_meV_per_atom": 10, "magnetic_order": "none"}, "notes_on_the_results": {"notes": ["Without the coupling, neither edge is a threefold level that lies clear of the other bands, so no split-off energy is given.", "Spins at the valence edge: the band's two branches lie 15 meV apart. The edge lies 0.150 Å⁻¹ from Γ, where time reversal makes them meet, and 39 meV higher than the band there. That is more than the splitting, so the edge has been moved by something else, and no linear coefficient describes it. Close to Γ the band's branches part by 2αk, with α of 0.48 eV Å along [0 0 1] and next to nothing across it, which doesn't count as the edge's.", "Spins at the conduction edge: the band's two branches lie within 1 meV of each other. Near Γ they have no splitting that is linear in k, or one with a coefficient under 0.05 eV Å."]}, "run_times": {"this_property": ["r²SCAN+SOC single point with band energies (42 atoms, 3×3×3 k-mesh, with a search for the band edges over many further k-points): 2.4 min on 16 vCPUs (AMD EPYC)."]}}